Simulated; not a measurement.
{"formula": "Tl2NiPdCl6", "space_group": "Fm-3m", "property": "effective masses", "method": {"name": "r²SCAN+U without spin–orbit coupling or phonons, as the bare bands' conductivity masses, averaged over each edge's carriers at 300 K", "program": "The DFT code and BoltzTraP2 26.3.1", "known_error": "We have no test on magnets, whose masses depend strongly on the functional and the U."}, "notes": ["The distance to the next band is the least at one k-point, among the states within 0.1 eV of the edge.", "A density-of-states mass is that of one band with both spins which would hold as many carriers.", "Spin–orbit coupling on its heavy atoms can change the masses markedly.", "Spin–orbit coupling splits a degenerate valence top, and in our tests on nine cubic crystals made the holes' density-of-states mass 1.8 times lighter.", "The moments are held in their order, which a real crystal may have lost at 300 K. Another order, even of nearly the same energy, can halve or double a heavy mass.", "These masses can depend strongly on the U, and with the same U two codes differed by a quarter in one of our tests. Real carriers in such a crystal may hop as small polarons, which are left out.", "The remaining notes are on the crystal's structure and ground state.", "r²SCAN+U can choose the wrong magnetic order, or give one to a crystal that really has none."], "caution": "Some of these results are doubtful; see the notes after them.", "values": {"electron_mass_mₑ": 0.54, "electron_density_of_states_mass_mₑ": 0.7, "effective_density_of_conduction_states_at_300_K_per_cm3": 1.5e+19, "conduction_bottom_at": "X", "distance_to_the_next_conduction_band_of_its_spin_eV": 1.39, "distance_to_the_conduction_bottom_of_the_other_spin_eV": 1.51, "hole_mass_mₑ": 0.97, "hole_density_of_states_mass_mₑ": 4.3, "effective_density_of_valence_states_at_300_K_per_cm3": 2.3e+20, "valence_top_at": "L", "distance_to_the_next_valence_band_of_its_spin_eV": 0.0, "distance_to_the_valence_top_of_the_other_spin_eV": 0.34}, "structure": {"cell": {"a": 9.807}, "sites": [["Tl", "8c", 0.25, 0.25, 0.25], ["Ni", "4a", 0, 0, 0], ["Pd", "4b", 0.5, 0.5, 0.5], ["Cl", "24e", 0.2448, 0, 0]], "relaxed_in": "r²SCAN+U (U = 2.4 eV on Ni)", "starting_structure": "a calculated one from the Open Quantum Materials Database"}, "ground_state": {"method": "r²SCAN+U", "program": "dft", "energy_above_hull_meV_per_atom": 59, "magnetic_order": "ferrimagnetic"}, "notes_on_the_results": {"notes": ["Two bands of one spin meet at the valence top, to within 5 meV.", "The gap of these bands, 0.60 eV, is well under HSE06's, 1.62, but HSE06 can overstate the gaps of such compounds, so either may be the nearer.", "The real crystal may be a metal, without these band edges.", "The remaining notes are on the crystal's structure and ground state.", "The crystal has moments on Pd, which has no U, and in our tests on such compounds the gap in r²SCAN+U was typically a third of HSE06's."]}, "run_times": {"this_property": ["r²SCAN+U single point with band energies (10 atoms, 6×6×6 k-mesh, bands at 16 k-points, spin-polarised): 21 s on 4 vCPUs (Intel Xeon).", "r²SCAN+U single point with band energies, 5 runs (10 atoms, 6×6×6 k-mesh, spin-polarised): from 7 s (bands at 124 k-points) to 33 s (bands at 320 k-points) on 16 vCPUs, summing to 90 s.", "BoltzTraP2, band interpolation and Boltzmann transport (10 atoms, 7 bands, 444 irreducible k-points): 11 s on 4 vCPUs (AMD EPYC).", "Together these used 26 vCPU-minutes."]}}